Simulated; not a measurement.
{"formula": "Co3Ir", "space_group": "Pmmm", "property": "relaxed structure and formation energy", "method": {"name": "r²SCAN", "program": "dft", "known_error": "On magnetic metals in our tests, it missed measured formation enthalpies by 0.08 eV per atom and volumes by 2% on average. Its competing phases and elements may have used any of our builds. Put on one zero, their energies agreed within 0.13 meV per atom in nine of ten, but about one magnetic run in fifty ended in another state."}, "notes": ["A learned potential took the relaxation's first steps, and DFT finished it. No distortion of lower symmetry was looked for, except any that an order of spins or orbitals brings, so the crystal may be unstable against one.", "The values with spin–orbit coupling rest on a further run, with no atom moved and the spins started along c. All the others leave it out.", "The hull is built from a list of measured and predicted phases of these elements, in the same method. Most of those were relaxed by a learned potential and then loosely by DFT, which in a few left the potential's cell as it was.", "In our tests the cohesive energies of 22 transition metals missed by 0.4 eV per atom on average, and a compound carries its elements' errors in proportion.", "The states at the Fermi level are averaged over about 0.1 eV.", "A label such as Co1 counts that element's sites, in the structure's order.", "The formation energy is relative to ferromagnetic fcc Co (lower in r²SCAN than its usual form) and fcc Ir.", "r²SCAN puts the magnetic metals Cr, Fe and Co too low in energy beside many of their compounds, so one that has been made can seem unstable, most of all where that element is among its competing phases. In our tests, the formation energies of CoSb, Co₂P, Zr₂Co, HfCo₂, FeGe, FeSi and Cr₃Si lay about 0.1 to 0.2 eV per atom above measured ones, but those of Pt's alloys with Cr or Fe (CrPt₃, FePt, FePt₃ and Fe₃Pt) lay about as far below.", "The magnetic orders were compared without spin–orbit coupling, which is strong on Ir, and can change which is lowest.", "r²SCAN can give a metal moments that are too large, or that the real one lacks, and can choose the wrong order."], "structure": {"cell": {"a": 2.632, "b": 3.532, "c": 5.17}, "sites": [["Co", "1a", 0, 0, 0], ["Co", "2t", 0.5, 0.5, 0.2372], ["Ir", "1c", 0, 0, 0.5]], "relaxed_in": "r²SCAN", "before_relaxation": {"source": "a calculated one from the Alexandria database", "space_group": "Pmmm", "cell": {"a": 2.595, "b": 3.573, "c": 5.158}, "sites": [["Co", "1a", 0, 0, 0], ["Co", "2t", 0.5, 0.5, 0.2367], ["Ir", "1c", 0, 0, 0.5]]}}, "values": {"formation_energy_eV_per_atom": 0.045, "energy_above_hull_meV_per_atom": 45, "cohesive_energy_eV_per_atom": 5.28, "band_gap_eV": 0.0, "states_at_fermi_level_per_eV_per_atom": 0.74, "unenhanced_sommerfeld_coefficient_mJ_per_K2_per_mol_of_atoms": 1.74, "density_g_per_cm3": 12.75, "volume_Å3_per_atom": 12.02, "magnetic_order": "ferromagnetic", "kind_of_order_is_decided_in_this_method": true, "net_moment_μB_per_formula_unit": 6.81, "formation_energy_with_spin_orbit_eV_per_atom": 0.043, "band_gap_with_spin_orbit_eV": 0.0, "states_at_fermi_level_with_spin_orbit_per_eV_per_atom": 0.75, "dimensions_of_bonding": 3, "is_polar": false, "nearest_neighbours_Å": {"Co–Co": 2.45, "Co–Ir": 2.58}, "neighbours": {"Co1": "10 Co (8 at 2.52 and 2 at 2.63 Å) and 2 Ir at 2.58 Å [cuboctahedron]", "Co2": "8 Co at 2.45 to 2.72 Å and 4 Ir at 2.59 Å [cuboctahedron]", "Ir": "10 Co (2 at 2.58 and 8 at 2.59 Å) and 2 Ir at 2.63 Å [cuboctahedron]"}, "lowest_mixture_of_other_formulas": [{"formula": "Co", "share_of_atoms": 0.75}, {"formula": "Ir", "share_of_atoms": 0.25}], "energy_above_that_mixture_meV_per_atom": 45}, "notes_on_the_results": {"notes": ["Another structure of this formula, one built by analogy with a form of Mn₃Ir, in space group P6_3/mmc, lies 29 meV per atom below the crystal. That structure has a formation energy of 0.016 eV per atom and 11.8 Å³ per atom, and is listed with 8 atoms in its primitive cell. On its own mesh of k-points, that structure's gap is zero in r²SCAN."]}, "run_times": {"relaxation_and_ground_state": ["The learned potential PET-OMat, first guess at the structure, which DFT may not use (4 atoms): 7 s on 4 vCPUs (Intel Xeon).", "r²SCAN single point, 32 runs: from 10 s (4 atoms, 210 k-points, spin-polarised) to 46 s (8 atoms, 384 k-points, spin-polarised, light settings) on 4 vCPUs (Intel Xeon), summing to 13 min.", "r²SCAN single point (8 atoms, 2,250 k-points, spin-polarised): 54 s on 16 vCPUs (Intel Xeon).", "r²SCAN relaxation, 6 runs (spin-polarised): from 6 s (4 atoms, 800 k-points, 8 steps) to 33 s (8 atoms, 378 k-points, 9 steps) on 16 vCPUs, summing to 1.9 min.", "r²SCAN single point with band energies (4 atoms, 4,500 k-points, bands at 660 k-points, spin-polarised): 27 s on 16 vCPUs (Intel Xeon).", "r²SCAN single point with density of states (4 atoms, 2,916 k-points, spin-polarised): 19 s on 16 vCPUs (Intel Xeon).", "r²SCAN+SOC single point with density of states (4 atoms, 2,916 k-points): 17 s on 16 vCPUs (AMD EPYC).", "Together these used 1.9 vCPU-hours."]}}